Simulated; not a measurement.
{"formula": "K3TmV2O8", "space_group": "P-3m1", "property": "refractive index and optical absorption", "method": {"name": "r²SCAN by independent particles, moved to HSE06's gap, without excitons, local fields, phonons or spin–orbit coupling", "program": "our DFT code"}, "notes": ["The 4f electrons of Tm are held in the core, so every transition from or to them is missing, and the real crystal can absorb light below these onsets.", "The onsets share the error of HSE06's gap. In our tests on 35 oxides of early transition metals to which it gave over 4 eV, HSE06's gap was always wider than the measured one, mostly an edge of absorption, by 1.0 eV on average.", "Coordinates of k are in the reciprocal axes of the conventional cell.", "The remaining notes are on the crystal's structure and ground state.", "Tm is calculated as trivalent, with its 4f electrons held in the core, so their moment and levels are left out. Its PAW file is pslibrary's, regenerated with an added f projector that was set by agreement with VASP.", "Tm's empty 4f level may really lie below the conduction band, and narrow the gap.", "The gap in r²SCAN is usually too narrow, unless a real 4f level lies inside it."], "values": {"refractive_index_at_long_wavelengths": 1.83, "electronic_permittivity": 3.34, "refractive_index_at_589_nm": 1.87, "refractive_index_at_589_nm_by_polarisation": {"across c": 1.84, "along c": 1.92}, "birefringence_at_long_wavelengths": 0.071, "birefringence_at_589_nm": 0.076, "abbe_number": 29, "onset_of_direct_absorption_at_1_per_μm_eV": 5.09, "onset_above_band_gap_eV": 0.11, "onset_of_direct_absorption_at_10_per_μm_eV": 5.38, "direct_absorption_at_589_nm_per_μm": 0, "efficiency_of_an_ideal_solar_cell_0.5_μm_thick_by_direct_absorption_percent": 0.0}, "structure": {"cell": {"a": 5.872, "c": 7.491}, "sites": [["K", "1a", 0, 0, 0], ["K", "2d", "1/3", "2/3", 0.3179], ["Tm", "1b", 0, 0, 0.5], ["V", "2d", "1/3", "2/3", 0.7579], ["O", "2d", "1/3", "2/3", 0.9774], ["O", "6i", 0.1738, 0.8262, 0.6758]], "relaxed_in": "r²SCAN", "starting_structure": "a measured one from the Crystallography Open Database"}, "ground_state": {"method": "r²SCAN", "program": "our DFT code", "energy_above_hull_meV_per_atom": 0, "magnetic_order_without_4f_moments": "none"}, "notes_on_the_results": {"notes": ["Every transition is moved up by 1.18 eV, which makes the least direct gap 5.09 eV, as in HSE06. The band gap in HSE06 is 4.98 eV, and without phonons nothing is absorbed between the two.", "The transition across r²SCAN's least direct gap, at a point near k = (0.06, 0, 0.11), is weak: its Kane energy 2|p|²/m is 0.32 eV, as a mean over polarisations (0.16 across c and 0.64 along c). That is summed over the 2 transitions within about 0.03 eV of the lowest. The first transition at that point whose mean Kane energy is 1 eV or more lies 0.33 eV higher.", "Up to 12 eV, the mean ε₂, smoothed, has peaks of 4.2 at 5.7 eV, 5.1 at 7.1 eV, 4.3 at 8.4 eV and 4.3 at 9.5 eV."], "on_the_method": {"known_error": "We have no test with 4f electrons held in the core, and in our tests on 54 other crystals with direct gaps over 1.2 eV, it missed the refractive index measured below the gap by 3% on average."}}, "run_times": {"this_property": ["Our DFT code, HSE06 single point with band energies (14 atoms, 36 k-points, bands at 4 k-points): 1.8 min on 16 vCPUs (AMD EPYC).", "Our DFT code, r²SCAN single point with independent-particle optics, 2 runs (14 atoms, 100 k-points): 10 s (1 k-point for the optics, 41 empty bands) and 7.3 min (62 empty bands) on 4 vCPUs (AMD EPYC).", "Together these used 59 vCPU-minutes."]}}